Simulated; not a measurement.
{"formula": "MgCu5", "space_group": "P-62m", "property": "optical response and colour of a metal", "method": {"name": "r²SCAN", "program": "dft", "known_error": "In our tests on 21 metals, its reflectance near 633 nm missed the measured one by 4 percentage points in the median, but by 19 to 28 in copper, TiN and AuAl₂, and in an earlier test by 38 in VN."}, "notes": ["The spectrum is that of independent particles, without local fields or spin–orbit coupling. The free electrons' damping isn't calculated, but taken as 0.1 eV. The transitions between bands are smeared by 0.1 eV, and their lifetimes, which would smooth peaks and dips, are left out.", "A reflectance is a flat surface's at normal incidence, and the colour is that of its mirror reflection in daylight. They and ε are means over polarisations. The film is free-standing and has that mean ε, and the sunlight is AM1.5G. The sphere is far smaller than the wavelength, and a value for a range is a mean over photon energy.", "r²SCAN puts the filled d bands of Cu too high, so any transitions from them begin too low, in a true metal by some tenths of an eV.", "The lowest plasmon is taken as the first energy at which ε₁ rises through zero with an ε₂ under 2, or under 5 if that zero is sharp. The strongest peak of energy loss can lie far higher. Over 8 eV ε₁ often grazes zero, so the plasmon can be many eV wide, and another zero could have counted. Its energy hasn't been tested against measurement."], "values": {"unscreened_plasma_energy_of_free_electrons_eV": 8.12, "least_unscreened_plasma_energy_over_polarisations_eV": 7.65, "polarisation_of_plasmon_and_onset": "along c", "lowest_plasmon_eV": 10.65, "interband_onset_eV": null, "reflectance_percent": {"450 nm": 63, "550 nm": 73, "633 nm": 81, "650 nm": 83}, "permittivity_at_633_nm": {"ε1": -16, "ε2": 8.2}, "interband_ε2": {"0.5 eV": 49, "0.75 eV": 15, "1 eV": 12, "1.25 eV": 21, "1.5 eV": 19, "2 eV": 7.4, "3 eV": 6.2, "5 eV": 6.0}, "plasmonic_quality_−ε1/ε2_at_633_nm": 2.0, "colour_CIELAB": {"L*": 89, "a*": 2, "b*": 9, "C*": 9}, "sunlight_absorbed_by_an_opaque_piece_percent": 20, "daylight_through_a_10_nm_film_percent": 37, "width_of_hyperbolic_range_eV": 0.0, "absorption_of_a_small_sphere_in_water_um2_per_um3": {"400 to 700 nm": 24, "700 to 1350 nm": 1.9}, "mean_interband_ε2_from_800_to_2500_nm": 20}, "structure": {"cell": {"a": 4.537, "c": 4.199}, "sites": [["Mg", "1a", 0, 0, 0], ["Cu", "2c", "1/3", "2/3", 0], ["Cu", "3g", 0.3607, 0, 0.5]], "relaxed_in": "r²SCAN", "starting_structure": "a calculated one from the Alexandria database"}, "ground_state": {"method": "r²SCAN", "program": "dft", "energy_above_hull_meV_per_atom": 52, "magnetic_order": "none"}, "notes_on_the_results": {"notes": ["The free electrons' plasma energy is 8.12 eV (7.6 across c and 9.0 along c). The plasmon is given for light polarised along c, where the crystal conducts best. With the transitions between bands, the lowest plasmon lies at 10.65 eV, where that polarisation's ε₁ rises through zero and ε₂, with the free electrons' part, is 1.8.", "Up to 8 eV, the mean ε₂ of the transitions between bands has a local peak of 23 at 1.4 eV. For light polarised along c, the ε₂ of the transitions between bands is already over 1 at 0.3 eV, the lowest energy that is looked at, so no onset is given. A clear window, in which it stays under 1 just above the plasmon, is looked for only where the plasmon lies under 5 eV.", "The absorption of a small sphere of it in water has no strong, clear peak between 0.5 and 5 eV, but rises to 87 μm² per μm³ by 5 eV. The sphere's plasmon needs ε₁ near −3.5 and a small ε₂."]}, "run_times": {"this_property": ["r²SCAN single point with independent-particle optics (6 atoms, 1,100 k-points, 80 bands, k·p interpolation between the k-points): 59 s on 4 vCPUs (AMD EPYC)."]}}